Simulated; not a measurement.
{"formula": "C8H5NO6", "space_group": "C2/c", "property": "spin–orbit splittings at the band edges", "method": {"name": "r²SCAN with spin–orbit coupling", "program": "dft", "known_error": "In our tests on 11 semiconductors with no atom heavier than tellurium, r²SCAN's split-off energies were typically 5% under the measured ones (in Carrier and Wei, arXiv:cond-mat/0403409), while its gaps are usually too narrow, and its spin splittings have had only one test against measurement (Sakano et al., arXiv:1205.3005)."}, "notes": ["The bands, and so the gap, were made self-consistent with spin–orbit coupling, with no atom moved.", "The crystal has an inversion, which with time reversal keeps every level twofold, so no band's spins are split.", "Coordinates of k are in the reciprocal axes of the conventional cell.", "The remaining notes are on the crystal's structure and ground state.", "In a crystal of molecules, the gap in r²SCAN+rVV10 was typically 35 to 45% narrower than by G₀W₀ in our tests."], "values": {"r²SCAN_gap_without_the_coupling_eV": 3.56, "r²SCAN_gap_with_the_coupling_eV": 3.56, "valence_top_at": "zone-boundary point k = (0, 1, 0)", "conduction_bottom_at": "near k = (0.47, 0.06, 0.11)", "valence_spin_splitting_meV": 0, "valence_spin_splitting_coefficient_α_eV_Å": 0, "conduction_spin_splitting_meV": 0, "conduction_spin_splitting_coefficient_α_eV_Å": 0}, "structure": {"cell": {"a": 5.389, "b": 14.28, "c": 10.939, "beta": 100.2}, "sites": [["C", "4e", 0, 0.0669, 0.25], ["C", "4e", 0, 0.2604, 0.25], ["C", "8f", 0.1475, 0.2119, 0.1797], ["C", "8f", 0.148, 0.1141, 0.1776], ["C", "8f", 0.1976, 0.437, 0.9004], ["H", "4e", 0, 0.3361, 0.25], ["H", "8f", 0.0606, 0.4228, 0.5022], ["H", "8f", 0.2638, 0.2496, 0.1253], ["O", "8f", 0.0349, 0.3841, 0.9437], ["O", "8f", 0.1703, 0.075, 0.8196], ["O", "8f", 0.2231, 0.4784, 0.4205], ["N", "4e", 0, 0.9636, 0.25]], "relaxed_in": "r²SCAN+rVV10", "starting_structure": "a measured one from the Crystallography Open Database"}, "ground_state": {"method": "r²SCAN+rVV10", "program": "dft", "energy_above_hull_meV_per_atom": 345, "magnetic_order": "none"}, "notes_on_the_results": {"notes": ["Without the coupling, neither edge is a threefold level that lies clear of the other bands, so no split-off energy is given."]}, "run_times": {"this_property": ["r²SCAN single point (40 atoms, 30 k-points): 8 s on 4 vCPUs (AMD EPYC).", "r²SCAN single point (40 atoms, 108 k-points): 14 s on 16 vCPUs (Intel Xeon).", "r²SCAN single point with band energies, 2 runs (40 atoms, 30 k-points): 11 s (bands at 13 k-points) and 15 s (bands at 68 k-points) on 16 vCPUs (Intel Xeon).", "r²SCAN+SOC single point with band energies (40 atoms, 30 k-points, with a search for the band edges over many further k-points): 34 s on 16 vCPUs (AMD EPYC).", "Together these used 20 vCPU-minutes."]}}